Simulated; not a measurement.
{"formula": "Cs2KMoF6", "space_group": "Fm-3m", "property": "surface energy and band edges", "of": {"face": "(1 0 0)", "termination": "half a plane of Cs, with F at 0.24 Å beneath it as cut"}, "method": {"name": "r²SCAN+U (U = 2.7 eV on Mo) on a slab, with HSE06 for the band edges that are marked so", "program": "dft", "known_error": "Magnets with a gap are untested, and on ten faces of other crystals ionisation energies were on average 0.8 eV too low in r²SCAN and 0.4 eV off in HSE06, and up to 1.7 and 1.1 too low. No slab in those tests had a U."}, "notes": ["The slab was started in the crystal's magnetic order, and no other was tried at the face.", "The band edges are the crystal's own, and leave out the face's states in the gap.", "The moments are sizes, for each element's outermost atoms, however deep those lie. Each is within a sphere whose radius is about 0.4 of its atom's shortest bond, so a change in that bond at the face changes the value by that alone.", "The cut leaves half of one plane on each side, and a face that ends in a whole plane can have very different values.", "The cut breaks 28.2 Cs–F (3.27 Å) and 4.7 K–F (2.54 Å) bonds per nm², for the two new faces together.", "With a U, the d or f electrons at a face may have several states, and no other was sought.", "The slab is bare and stoichiometric. A learned potential (PET-OMat) chose its cut and starting positions, from which r²SCAN+U relaxed it, with its middle held. A reconstruction may have been missed.", "The remaining notes are on the crystal's structure and ground state.", "The gap in r²SCAN+U may be too narrow, but a U on Mo or W can also open a gap in a crystal that is really a metal.", "r²SCAN+U can choose the wrong magnetic order, or give one to a crystal that really has none."], "caution": "The crystal's structure or ground state is in some doubt; see the notes after the results.", "structure": {"cell": {"a": 9.219}, "sites": [["Cs", "8c", 0.25, 0.25, 0.25], ["K", "4a", 0, 0, 0], ["Mo", "4b", 0.5, 0.5, 0.5], ["F", "24e", 0.2758, 0, 0]], "relaxed_in": "r²SCAN+U (U = 2.7 eV on Mo)", "starting_structure": "a calculated one from the Materials Project", "slab": {"atoms": 50, "thickness_A": 23.0, "surface_cell": {"a": 6.52, "b": 6.52, "gamma": 90.0}}}, "values": {"surface_energy_J_per_m2": 0.39, "ionisation_energy_eV": 3.9, "electron_affinity_eV": -0.6, "ionisation_energy_hse06_eV": 3.6, "electron_affinity_hse06_eV": -0.8, "filled_surface_states_above_valence_top_eV": 0.14, "tensile_surface_stress_averaged_over_directions_N_per_m": 0.3, "outer_atoms_move_out_from_slab_middle_A": {"Cs": -0.34}, "moment_within_spheres_of_topmost_atoms_μB": {"Mo": 1.72}, "their_moment_within_spheres_in_the_crystal_μB": {"Mo": 1.74}}, "ground_state": {"method": "r²SCAN+U", "program": "dft", "energy_above_hull_meV_per_atom": 0, "magnetic_order": "ferromagnetic", "kind_of_order_is_decided_in_this_method": false}, "notes_on_the_results": {"notes": ["The slab's lowest empty level lies 0.9 eV below the crystal's conduction band. It isn't counted as a state of the face, since it is bound by under 0.7 eV, if at all, and so probably spreads into the vacuum.", "The remaining notes are on the crystal's structure and ground state.", "The magnetic order is undecided, since the lowest states are too close to rank with confidence.", "The gap depends on the order: in r²SCAN+U and on the same k-points, another state, with opposed spins and no net moment, has a gap that is 0.09 eV wider."]}, "run_times": {"this_property": ["The learned potential PET-OMat, first guess at the structure, which DFT may not use (10 atoms): 7 s on 4 vCPUs (Intel Xeon).", "The learned potential PET-OMat, screening and relaxations of candidate slabs, 3 runs (at most 96 atoms): from 77 s (1 face) to 3.0 min (7 faces) on 16 vCPUs (AMD EPYC), summing to 5.6 min.", "r²SCAN+U relaxation in a fixed cell (40 atoms, 6 k-points, spin-polarised, cell with vacuum, 6 steps): 5 s on one H100 GPU.", "r²SCAN+U relaxation in a fixed cell, 4 runs (spin-polarised, cell with vacuum): from 31 s (30 atoms, 9 k-points, 5 steps) to 90 s (60 atoms, 6 k-points, 5 steps) on 16 vCPUs (Intel Xeon), summing to 3.9 min.", "r²SCAN+U relaxation in a fixed cell (40 atoms, 6 k-points, spin-polarised, cell with vacuum, 5 steps): 2.4 min on 4 vCPUs (Intel Xeon 6975P-C).", "r²SCAN+U single point, 8 runs (spin-polarised): from 15 s (10 atoms, 96 k-points) to 3.2 min (30 atoms, 16 k-points, cell with vacuum) on 4 vCPUs, summing to 13 min.", "r²SCAN+U single point, 4 runs (spin-polarised, cell with vacuum): from 44 s (40 atoms, 4 k-points) to 82 s (60 atoms, 8 k-points) on 16 vCPUs (Intel Xeon), summing to 4.4 min.", "r²SCAN+U single point with band energies, 3 runs (spin-polarised, cell with vacuum): from 1.8 min (50 atoms, 16 k-points, bands at 16 k-points) to 3.7 min (60 atoms, 8 k-points, bands at 14 k-points) on 16 vCPUs (Intel Xeon), summing to 8.6 min.", "r²SCAN+U single point with band energies, 2 runs (10 atoms, bands at 1 k-point, spin-polarised): 10 s (3×3×3 k-mesh) and 13 s (4×4×4 k-mesh) on 4 vCPUs (Intel Xeon).", "HSE06 single point with band energies (10 atoms, 3×3×3 k-mesh, bands at 2 k-points, spin-polarised): 13 s on 16 vCPUs (Intel Xeon).", "PBEsol+U single point (10 atoms, 16 k-points, spin-polarised): 5 s on 4 vCPUs (AMD EPYC).", "HSE06 single point (10 atoms, 3×3×3 k-mesh, spin-polarised): 18 s on 16 vCPUs (AMD EPYC).", "HSE06 single point, 3 runs (4 k-points, spin-polarised, cell with vacuum): from 76 s (30 atoms) to 3.1 min (40 atoms) on 16 vCPUs (Intel Xeon), summing to 6.2 min.", "Together these used 8.8 vCPU-hours and 5 s of an H100.", "These runs were for 3 cuts of its faces together."]}}